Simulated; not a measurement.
{"title": "Ga in place of Si, by its depth in H-covered 3C-SiC(001)-2×1", "sort": "surface segregation", "process": "epitaxy on 3C-SiC from the vapour, or its doping, pretreatment or contamination", "equation": "Ga (deep) + Si (shallow) → Ga (shallow) + Si (deep)", "surface": "H-covered 3C-SiC(001)-2×1: rows of dimers, eight to a cell, on the face that ends in Si. Each dangling bond bears H.", "series": [{"series": "surface segregation, as the dopant changes (its sublattice: Si sites; crystal: 3C-SiC; face: (001)-2×1; cover: H)", "what_changes": "the dopant", "here": "Ga"}], "method": {"slab": "The slab has 14 atomic layers, and was built at the bulk's r²SCAN+rVV10 lattice constants. Its lowest two layers are held, as is the underside's ending of H. The top's reconstruction and cover were chosen, and weren't tested against others. The dopant was relaxed from the lattice's sites. No other form, such as an interstitial, was searched for. For this record DFT relaxed all but the 64 held atoms of the slab's 272 (GaSi₁₁₁C₁₁₂H₄₈), in a periodic cell of 12.31 by 12.31 Å at 90° (1.52 nm²) that is 30 Å high.", "dft": "Plane-wave PAW DFT in our DFT code, with a cutoff of 510 eV (around which the plane waves fade out), a 2×2 mesh of k-points shifted from Γ by 0.5 and 0.5 of a step, Gaussian smearing of 0.02 eV and a dipole correction. Each gas is one molecule in a box, at the same cutoff. Structures were converged on r²SCAN+rVV10's own forces, to 0.03 eV/Å unless a doubt says otherwise, by our optimiser, in which a learned potential only chooses the next point. Each energy is then a single point with a search for lower electronic states, magnetic ones included. The values in HSE06-D3(BJ), rev-vdW-DF2, RPBE and ωB97M-V are such single points on r²SCAN+rVV10's structures, and not those methods' own minima or saddles. RPBE has no dispersion term, so can put a state that dispersion binds, as it does a large adsorbed molecule, far too high.", "search": "Each slab was relaxed by DFT from the built lattice, with no search for rebuilt forms, so a lower form may exist."}, "known_errors": ["This sort of step missed our check against measurements. Against 6 measured segregation enthalpies on Si(001) and Ge(001), r²SCAN+rVV10 was off by 0.29 eV on average (53% of their mean size), and too low in 4. On the same structures the error was 0.30 eV (53%) in HSE06-D3(BJ), 0.26 eV (47%) in rev-vdW-DF2, 0.28 eV (51%) in RPBE. Of 9 differences over 0.3 eV between those cases, r²SCAN+rVV10 had the right sign in 8, and was off by 0.39 eV (72%) on average. The references are all one laboratory's, from growth that may not have reached equilibrium, and no compound was checked.", "On our structures, mostly of non-metals, VASP's single points repeated 133 of r²SCAN+rVV10's barriers to 0.008 eV on average (1% of their mean size), and 159 reaction energies to 0.012 eV (1%). A finer k-mesh moved such values by under 0.01 eV on average (under 1%), and by 0.17 eV at most.", "Segregation energies can depend more on the k-mesh than that average, where the dopant gives a carrier. A dopant can also give its carrier to the surface's own states, and its energy then needn't have levelled off by the deep reference's layer.", "Energies are electronic ones, extrapolated to no smearing, with no zero-point, thermal or entropy terms and no spin–orbit coupling. They hold for this slab and coverage, and the slab's size wasn't varied for this case."], "values": [{"quantity": "segregation energy to the top atomic layer", "definition": "The neutral slab's energy with the Ga atom there, less that with it in the ninth atomic layer, so it's negative where the shallower site is favoured. There is one Ga atom to 152 Å² of the face, so neither state is the dilute bulk's. In a covered site the Ga atom starts bonded to that site's H.", "eV": {"r²SCAN+rVV10": -1.03, "HSE06-D3(BJ)": -1.36, "rev-vdW-DF2": -0.91, "RPBE": -0.93}, "agreement": "The slab's 3 methods with dispersion agree on the sign, and span 0.45 eV, or 44% of r²SCAN+rVV10's value. RPBE, without dispersion, has the same sign as r²SCAN+rVV10."}, {"quantity": "segregation energy to the third atomic layer (between the dimer rows)", "definition": "As for the value before, at this site.", "eV": {"r²SCAN+rVV10": -0.12, "HSE06-D3(BJ)": -0.22, "rev-vdW-DF2": -0.08, "RPBE": -0.09}, "agreement": "The slab's 3 methods with dispersion agree on the sign, and span 0.14 eV, or 117% of r²SCAN+rVV10's value. RPBE, without dispersion, has the same sign as r²SCAN+rVV10."}, {"quantity": "segregation energy to the third atomic layer (under a dimer row)", "definition": "As for the value before, at this site.", "eV": {"r²SCAN+rVV10": -0.35, "HSE06-D3(BJ)": -0.5, "rev-vdW-DF2": -0.28, "RPBE": -0.28}, "agreement": "The slab's 3 methods with dispersion agree on the sign, and span 0.22 eV, or 63% of r²SCAN+rVV10's value. RPBE, without dispersion, has the same sign as r²SCAN+rVV10."}, {"quantity": "segregation energy to the top atomic layer, with that site's H gone to the gas as ½ H₂", "definition": "The energy of the slab with a bare Ga atom in its top layer and of half a H₂ molecule, less that of the wholly covered slab with the Ga atom in the ninth atomic layer.", "eV": {"r²SCAN+rVV10": -1.16, "HSE06-D3(BJ)": -1.55, "rev-vdW-DF2": -1.15, "RPBE": -1.26}, "agreement": "The slab's 3 methods with dispersion agree on the sign, and span 0.40 eV, or 34% of r²SCAN+rVV10's value. RPBE, without dispersion, has the same sign as r²SCAN+rVV10."}], "notes": ["HSE06-D3(BJ)'s values are less sure, since the program warned of the state “Ga in the third atomic layer (between the dimer rows)” and the state “Ga in the ninth atomic layer” (gap may close)."], "states": {"about": "All of these are r²SCAN+rVV10's, unless a key names another method. An atom's number is its place in the cell, and a bonded neighbour is any atom within about 1.3 times the sum of the covalent radii, which at a saddle can be a mere contact. Bader's charges are left out where their basins were doubtful, and on a slab with covalent bonds between like atoms, where their signs can mislead. Löwdin's are on another scale, and are too positive by the electrons that their orbitals miss, as their mean shows. Atoms' moments are Hirshfeld's. A slab's gap and edges are those of the whole thin slab at its k-points, surface states and underside included, so they aren't the material's own. Those points omit Γ, so they can overstate even the slab's gap, and serve only to compare states. Where a molecule has no bound empty level, its LUMO is a state of its box. The dipole is the whole cell's, and is positive where its positive end is on top.", "each": [{"state": "Ga in the top atomic layer", "formula": "GaSi₁₁₁C₁₁₂H₄₈", "forms_relaxed_by_dft": 1, "bonded_neighbours_Å": {"Ga11": "H271 1.55, C23 1.99, C27 1.99, Si12 2.72"}, "loewdin_charges_e": {"Ga11": 0.38, "mean of all atoms": 0.04}, "moments_muB": {"cell": 1.0, "Si12": 0.36, "Ga11": 0.2}, "gap_eV": {"r²SCAN+rVV10": 1.19, "HSE06-D3(BJ)": 1.65}, "band_edges_from_the_vacuum_eV": {"r²SCAN+rVV10": {"highest_filled": -5.54, "lowest_empty": -4.35}, "HSE06-D3(BJ)": {"highest_filled": -5.82, "lowest_empty": -4.16}}, "dipole_e_Å": -0.91, "positions_Å": "Ga11 6.31 6.16 20.94; Si12 9.03 6.16 20.76; C23 6.17 4.56 19.76; C27 6.17 7.75 19.76; H271 6.10 6.16 22.47"}, {"state": "Ga in the third atomic layer (between the dimer rows)", "formula": "GaSi₁₁₁C₁₁₂H₄₈", "forms_relaxed_by_dft": 1, "bonded_neighbours_Å": {"Ga38": "C58 1.99, C54 1.99, C23 2.01, C22 2.02"}, "loewdin_charges_e": {"Ga38": 0.56, "mean of all atoms": 0.04}, "moments_muB": {"cell": 1.0}, "gap_eV": {"r²SCAN+rVV10": 0.21, "HSE06-D3(BJ)": 0.39}, "band_edges_from_the_vacuum_eV": {"r²SCAN+rVV10": {"highest_filled": -5.59, "lowest_empty": -5.38}, "HSE06-D3(BJ)": {"highest_filled": -5.82, "lowest_empty": -5.43}}, "dipole_e_Å": -0.8, "positions_Å": "C22 2.97 4.62 19.89; C23 6.26 4.62 19.89; Ga38 4.62 4.62 18.73; C54 4.62 3.00 17.57; C58 4.62 6.24 17.57"}, {"state": "Ga in the third atomic layer (under a dimer row)", "formula": "GaSi₁₁₁C₁₁₂H₄₈", "forms_relaxed_by_dft": 1, "bonded_neighbours_Å": {"Ga39": "C59 1.98, C55 1.98, C24 2.09, C23 2.09, Si12 2.93, Si11 2.93, Si8 2.93, Si7 2.93"}, "loewdin_charges_e": {"Ga39": 0.55, "mean of all atoms": 0.04}, "moments_muB": {"cell": 1.0}, "gap_eV": {"r²SCAN+rVV10": 0.3, "HSE06-D3(BJ)": 0.69}, "band_edges_from_the_vacuum_eV": {"r²SCAN+rVV10": {"highest_filled": -5.57, "lowest_empty": -5.27}, "HSE06-D3(BJ)": {"highest_filled": -5.91, "lowest_empty": -5.22}}, "dipole_e_Å": -0.81, "positions_Å": "Si7 6.47 3.06 20.81; Si8 8.92 3.06 20.81; Si11 6.46 6.17 20.81; Si12 8.92 6.17 20.81; C23 6.04 4.62 19.92; C24 9.35 4.62 19.92; Ga39 7.69 4.62 18.65; C55 7.69 3.00 17.52; C59 7.69 6.24 17.52"}, {"state": "Ga in the ninth atomic layer", "formula": "GaSi₁₁₁C₁₁₂H₄₈", "forms_relaxed_by_dft": 1, "bonded_neighbours_Å": {"Ga139": "C122 1.98, C123 1.99, C151 2.01, C155 2.01"}, "loewdin_charges_e": {"Ga139": 0.54, "mean of all atoms": 0.04}, "moments_muB": {"cell": 1.0}, "gap_eV": {"r²SCAN+rVV10": 0.09, "HSE06-D3(BJ)": 0.21}, "band_edges_from_the_vacuum_eV": {"HSE06-D3(BJ)": {"highest_filled": -6.1, "lowest_empty": -5.89}}, "dipole_e_Å": -0.92, "positions_Å": "C122 4.53 6.16 13.29; C123 7.79 6.16 13.30; Ga139 6.16 6.16 12.16; C151 6.16 4.52 10.99; C155 6.16 7.79 10.99"}, {"state": "Ga in the top atomic layer, without that site's H", "formula": "GaSi₁₁₁C₁₁₂H₄₇", "forms_relaxed_by_dft": 1, "bonded_neighbours_Å": {"Ga11": "C27 1.96, C23 1.96, Si12 2.39, Si43 2.84, Si39 2.84"}, "loewdin_charges_e": {"Ga11": 0.44, "mean of all atoms": 0.04}, "gap_eV": {"r²SCAN+rVV10": 2.29, "HSE06-D3(BJ)": 2.88}, "band_edges_from_the_vacuum_eV": {"r²SCAN+rVV10": {"highest_filled": -5.67, "lowest_empty": -3.37}, "HSE06-D3(BJ)": {"highest_filled": -5.97, "lowest_empty": -3.09}}, "dipole_e_Å": -0.81, "positions_Å": "Ga11 6.61 6.16 20.77; Si12 9.00 6.16 20.86; C23 6.15 4.55 19.75; C27 6.15 7.76 19.75; Si39 7.69 4.61 18.64; Si43 7.69 7.70 18.64"}, {"state": "H₂ in the gas", "formula": "H₂", "bonded_neighbours_Å": {"H1": "H2 0.74"}, "loewdin_charges_e": {"H1": 0.04, "mean of all atoms": 0.04}, "homo_lumo_gap_eV": {"r²SCAN+rVV10": 10.91, "HSE06-D3(BJ)": 11.48}}]}, "run_times": ["r²SCAN+rVV10 relaxation in our DFT code, with the learned potential PET-MAD choosing the steps, 5 runs (271 to 272 atoms): 222 to 1,721 s each on 16 vCPUs (AMD EPYC 9755).", "r²SCAN+rVV10 single point in our DFT code, with a search for lower electronic states, 5 runs (271 to 272 atoms): 617 to 788 s each on 16 vCPUs (AMD EPYC 9755).", "r²SCAN+rVV10 relaxation of a molecule in our DFT code, with the learned potential PET-MAD choosing the steps (2 atoms): 15 s on 8 vCPUs (AMD EPYC).", "r²SCAN+rVV10 single point of a molecule in our DFT code, with a search for lower electronic states (2 atoms): 18 s on 8 vCPUs (AMD EPYC).", "rev-vdW-DF2 single point in our DFT code, with a search for lower electronic states, 5 runs (271 to 272 atoms): 300 to 1,286 s each on 16 vCPUs (AMD EPYC 9755).", "RPBE single point in our DFT code, with a search for lower electronic states, 5 runs (271 to 272 atoms): 278 to 1,199 s each on 16 vCPUs (AMD EPYC 9755, Intel Xeon 6975P-C).", "HSE06-D3(BJ) single point in our DFT code, with a search for lower electronic states, 2 runs (272 atoms): 1,136 to 1,254 s each on 32 vCPUs (AMD EPYC 9755).", "HSE06-D3(BJ) single point in our DFT code, with a search for lower electronic states, 3 runs (271 to 272 atoms): 31 to 49 s each on one H100.", "a run of our DFT code that needed more memory, 2 runs (271 atoms): 709 to 3,557 s each on 16 vCPUs (AMD EPYC 9755).", "ωB97M-V single point in our DFT code, with a search for lower electronic states (271 atoms): 149 s on one H100.", "rev-vdW-DF2 single point of a molecule in our DFT code, with a search for lower electronic states (2 atoms): 9 s on 8 vCPUs (AMD EPYC).", "RPBE single point of a molecule in our DFT code, with a search for lower electronic states (2 atoms): 6 s on 8 vCPUs (AMD EPYC).", "HSE06-D3(BJ) single point of a molecule in our DFT code, with a search for lower electronic states (2 atoms): 9 s on 8 vCPUs (AMD EPYC).", "ωB97M-V single point of a molecule in our DFT code, with a search for lower electronic states (2 atoms): 22 s on 8 vCPUs (AMD EPYC)."]}